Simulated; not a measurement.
{"formula": "Pt12Zn3Ge", "space_group": "P4/mmm", "property": "relaxed structure and formation energy", "method": {"name": "r²SCAN", "program": "our DFT code", "known_error": "On alloys and other crystals with few anions or none in our tests, it missed measured formation enthalpies by 0.05 eV per atom and volumes by 1.5% on average. Its competing phases and elements may have used any of our builds. Put on one zero, their energies agreed within 0.13 meV per atom in nine of ten, but about one magnetic run in fifty ended in another state."}, "notes": ["A learned potential took the relaxation's first steps, and DFT finished it. No distortion of lower symmetry was looked for, except any that an order of spins or orbitals brings, so the crystal may be unstable against one.", "The values with spin–orbit coupling rest on a further run, with no atom moved. All the others leave it out. In our tests on six compounds, our DFT code and VASP differed by 0.01 eV per atom on average in the coupling's effect on the formation energy.", "The hull is built from a list of measured and predicted phases of these elements, in the same method. Most of those were relaxed by a learned potential and then loosely by DFT, which in a few left the potential's cell as it was.", "In our tests the cohesive energies of 22 transition metals missed by 0.4 eV per atom on average, and a compound carries its elements' errors in proportion.", "The states at the Fermi level are averaged over about 0.1 eV.", "A label such as Pt1 counts that element's sites, in the structure's order.", "The formation energy is relative to fcc Pt, hcp Zn and diamond Ge.", "Our list of phases has no other structure of this formula, so none was compared."], "structure": {"cell": {"a": 3.895, "c": 15.684}, "sites": [["Pt", "1a", 0, 0, 0], ["Pt", "1b", 0, 0, 0.5], ["Pt", "2g", 0, 0, 0.2493], ["Pt", "4i", 0, 0.5, 0.1244], ["Pt", "4i", 0, 0.5, 0.3732], ["Zn", "1c", 0.5, 0.5, 0], ["Zn", "2h", 0.5, 0.5, 0.2475], ["Ge", "1d", 0.5, 0.5, 0.5]], "relaxed_in": "r²SCAN", "before_relaxation": {"source": "a calculated one from the Alexandria database", "space_group": "P4/mmm", "cell": {"a": 3.931, "c": 15.832}, "sites": [["Pt", "1a", 0, 0, 0], ["Pt", "1b", 0, 0, 0.5], ["Pt", "2g", 0, 0, 0.2492], ["Pt", "4i", 0, 0.5, 0.1243], ["Pt", "4i", 0, 0.5, 0.3731], ["Zn", "1c", 0.5, 0.5, 0], ["Zn", "2h", 0.5, 0.5, 0.2471], ["Ge", "1d", 0.5, 0.5, 0.5]]}}, "values": {"formation_energy_eV_per_atom": -0.337, "energy_above_hull_meV_per_atom": 21, "cohesive_energy_eV_per_atom": 5.12, "band_gap_eV": 0.0, "states_at_fermi_level_per_eV_per_atom": 0.82, "unenhanced_sommerfeld_coefficient_mJ_per_K2_per_mol_of_atoms": 1.93, "density_g_per_cm3": 18.22, "volume_Å3_per_atom": 14.87, "magnetic_order": "none", "formation_energy_with_spin_orbit_eV_per_atom": -0.307, "band_gap_with_spin_orbit_eV": 0.0, "states_at_fermi_level_with_spin_orbit_per_eV_per_atom": 0.88, "dimensions_of_bonding": 3, "is_polar": false, "nearest_neighbours_Å": {"Pt–Zn": 2.74, "Pt–Ge": 2.75, "Pt–Pt": 2.75}, "neighbours": {"Pt1, Pt3 and Pt4": "4 Zn at 2.74 to 2.76 Å and 8 Pt at 2.75 to 2.76 Å [cuboctahedron]", "Pt2": "4 Ge at 2.75 Å and 8 Pt at 2.78 Å [cuboctahedron]", "Pt5": "8 Pt (6 at 2.75 and 2 at 2.78 Å), 2 Zn at 2.77 Å and 2 Ge at 2.78 Å [cuboctahedron]", "Zn1 and Zn2": "12 Pt at 2.74 to 2.77 Å [cuboctahedron]", "Ge": "12 Pt (4 at 2.75 and 8 at 2.78 Å) [cuboctahedron]"}, "shortest_distances_of_other_pairs_Å": {"Zn–Zn": 3.88, "Ge–Ge": 3.89, "Zn–Ge": 3.96}, "lowest_mixture_of_other_formulas": [{"formula": "Pt3Zn", "space_group": "Pm-3m", "share_of_atoms": 0.625, "formation_energy_eV_per_atom": -0.364, "structure_is_from": "the Materials Project"}, {"formula": "Pt2Ge", "space_group": "I4/mmm", "share_of_atoms": 0.188, "formation_energy_eV_per_atom": -0.428, "structure_is_by_analogy": true}, {"formula": "Pt5Zn", "space_group": "Cmmm", "share_of_atoms": 0.188, "formation_energy_eV_per_atom": -0.267, "structure_is_from": "Alexandria"}], "energy_above_that_mixture_meV_per_atom": 21}, "notes_on_the_results": {"notes": ["The relaxed crystal is itself among the listed phases, one from Alexandria.", "No lower state came from starting with parallel or opposed spins."]}, "run_times": {"relaxation_and_ground_state": ["The learned potential PET-MAD, first guess at the structure, which DFT may not use (16 atoms): 13 s on 4 vCPUs (AMD EPYC).", "Our DFT code, r²SCAN single point, 2 runs (16 atoms): 12 s (32 k-points, spin-polarised) and 12 s (243 k-points, light settings) on 4 vCPUs (AMD EPYC).", "Our DFT code, r²SCAN single point, 13 runs (16 atoms): from 6 s (243 k-points, spin-polarised, light settings) to 19 s (864 k-points) on 16 vCPUs, summing to 2.8 min.", "Our DFT code, r²SCAN relaxation (16 atoms, 196 k-points, 5 steps): 23 s on 16 vCPUs (Intel Xeon).", "Our DFT code, r²SCAN single point with band energies (16 atoms, 196 k-points, bands at 111 k-points): 21 s on 16 vCPUs (Intel Xeon).", "Our DFT code, r²SCAN single point with density of states (16 atoms, 98 k-points, 784-point k-mesh for the density of states): 26 s on 16 vCPUs (Intel Xeon).", "Our DFT code, r²SCAN+SOC single point with density of states (16 atoms, 98 k-points, 784-point k-mesh for the density of states): 28 s on 16 vCPUs (AMD EPYC).", "Together these used 73 vCPU-minutes."]}}